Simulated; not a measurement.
{"formula": "La2SiO5", "space_group": "C2/c", "property": "dielectric response", "method": {"name": "r²SCAN perturbation theory, at 0 K", "program": "dft", "known_error": "In our tests against measurements, in r²SCAN, electronic permittivities of main-group and closed-shell compounds were typically 4% too high (65 crystals), and static ones under 20 were 4% off (85, mostly measured at room temperature)."}, "notes": ["The indices and the reflectance, at normal incidence, hold well below the gap and above the vibrations, and the polarisability is by Clausius and Mossotti's relation. A single permittivity is a mean over directions, and the single index and the reflectance follow from the mean electronic permittivity. The principal indices are listed lowest first, and the birefringence is their spread.", "Tensors have x along a and y in the plane of a and b, and a Born tensor is that of the atom at its site's listed position, with a row for each direction of the field. An element's sites are numbered in the structure's order.", "The listed frequencies are harmonic, at Γ and transverse, with each degenerate set given once. Stability away from Γ wasn't calculated.", "The remaining notes are on the crystal's structure and ground state.", "The gap in r²SCAN is typically 20 to 30% too narrow, by our tests."], "caution": "The crystal's structure or ground state is in some doubt; see the notes after the results.", "values": {"static_permittivity": 16.4, "electronic_permittivity": 3.48, "ionic_permittivity": 12.9, "refractive_index": 1.87, "principal_refractive_indices": [1.843, 1.859, 1.896], "birefringence": 0.053, "reflectance_below_the_gap": 0.091, "electronic_polarisability_Å3_per_formula_unit": 13.3, "static_permittivity_tensor": [[17.1, 0, -4.7], [0, 14.3, 0], [-4.7, 0, 17.8]], "electronic_permittivity_tensor": [[3.41, 0, -0.05], [0, 3.46, 0], [-0.05, 0, 3.58]], "born_charges_e": [{"site": "La1", "mean": 4.02, "tensor": [[3.52, -0.03, -0.31], [-0.06, 4.12, -0.01], [-0.35, -0.02, 4.41]]}, {"site": "La2", "mean": 4.02, "tensor": [[4.02, 0.37, -0.03], [0.38, 3.82, 0.14], [0.08, 0.09, 4.2]]}, {"site": "Si", "mean": 3.25, "tensor": [[3.5, 0.12, 0.35], [0.02, 3.17, 0.16], [0.17, -0.01, 3.08]]}, {"site": "O1", "mean": -2.56, "tensor": [[-2.9, 0.24, 0.45], [0.29, -2.22, 0.07], [0.42, 0.14, -2.54]]}, {"site": "O2", "mean": -2.18, "tensor": [[-1.44, -0.23, -0.34], [-0.27, -2.47, 0.4], [-0.32, 0.37, -2.63]]}, {"site": "O3", "mean": -2.21, "tensor": [[-2.03, -0.47, 0.19], [-0.38, -2.69, 0.06], [0.23, 0.07, -1.91]]}, {"site": "O4", "mean": -2.17, "tensor": [[-1.56, -0.13, -0.27], [-0.07, -2.39, 0.29], [-0.16, 0.25, -2.56]]}, {"site": "O5", "mean": -2.16, "tensor": [[-3.1, 0.34, -0.04], [0.32, -1.33, 0.18], [-0.07, 0.22, -2.05]]}], "infrared_active_frequencies_cm-1": [25, 68, 84, 85, 113, 116, 132, 143, 169, 174, 176, 179, 185, 201, 202, 211, 219, 230, 240, 247, 264, 265, 306, 325, 333, 357, 374, 421, 425, 429, 450, 493, 504, 504, 526, 528, 542, 841, 849, 850, 863, 877, 889, 936, 944], "permittivity_that_each_adds": [2.89, 0.0, 0.01, 0.19, 0.04, 0.32, 0.21, 1.07, 0.48, 0.09, 0.03, 0.59, 0.03, 1.8, 0.74, 0.46, 0.04, 0.42, 0.47, 0.16, 0.77, 0.33, 0.27, 0.15, 0.03, 0.19, 0.01, 0.02, 0.1, 0.08, 0.18, 0.1, 0.01, 0.03, 0.04, 0.05, 0.02, 0.01, 0.01, 0.12, 0.03, 0.04, 0.12, 0.0, 0.15], "other_optical_frequencies_cm-1": [65, 72, 75, 93, 107, 110, 125, 133, 135, 141, 148, 148, 168, 175, 182, 190, 206, 208, 229, 229, 234, 245, 247, 260, 297, 307, 329, 337, 366, 366, 384, 395, 445, 457, 492, 507, 514, 523, 538, 540, 848, 852, 868, 869, 889, 915, 926, 959], "highest_polar_longitudinal_frequency_cm-1": 1019}, "measured": ["Measured on La2OSiO4 (P21/c): refractive index 1.875 (at 589 nm, greatest principal value).", "Measured on La2OSiO4 (P21/c): refractive index 1.855 (at 589 nm, middle principal value)."], "structure": {"cell": {"a": 14.846, "b": 7.052, "c": 11.072, "beta": 121.6}, "sites": [["La", "8f", 0.0369, 0.2495, 0.4628], ["La", "8f", 0.1461, 0.1235, 0.8313], ["Si", "8f", 0.1787, 0.4153, 0.3126], ["O", "8f", 0.0167, 0.0891, 0.8947], ["O", "8f", 0.0964, 0.5143, 0.1589], ["O", "8f", 0.118, 0.2203, 0.3124], ["O", "8f", 0.1913, 0.4448, 0.9386], ["O", "8f", 0.2067, 0.13, 0.6649]], "relaxed_in": "r²SCAN", "starting_structure": "a calculated one from the Alexandria database"}, "ground_state": {"method": "r²SCAN", "program": "dft", "energy_above_hull_meV_per_atom": 23, "magnetic_order": "none"}, "notes_on_the_results": {"notes": ["Of the 12.9 that the ions add to the mean permittivity, 2.89 comes from the vibration at 25 cm⁻¹ (kinetic energy 69% La and 28% O), 1.80 from that at 201 cm⁻¹ (61% O, 21% La and 17% Si) and 1.07 from that at 143 cm⁻¹ (48% O, 41% La and 11% Si). The polar vibrations' mean frequency, weighted by what each adds and taken over inverse squares, is 51 cm⁻¹.", "The lowest optical vibration's kinetic energy is 69% La and 28% O, and the highest one's 59% O and 41% Si.", "The structure's symmetry forbids piezoelectricity.", "The remaining notes are on the crystal's structure and ground state.", "The crystal lies 23 meV per atom above another structure of this formula, one from the Materials Project in space group P2_1/c."]}, "run_times": {"this_property": ["r²SCAN DFPT Γ-point phonons, permittivity and Born charges with their ground state (32 atoms, 24 k-points, further k-points of its own for the field's response): 1.7 min on 16 vCPUs (AMD EPYC)."]}}